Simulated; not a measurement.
{"formula": "Al12Si", "space_group": "Im-3", "property": "surface energy and work function", "of": {"face": "(3 1 0)", "termination": "Al, with 2 Al at 0.16 Å, Al at 0.29 Å and 2 Al at 0.42 Å beneath it as cut"}, "method": {"name": "r²SCAN on a slab", "program": "dft", "known_error": "In our r²SCAN tests, work functions were 0.2 eV too low on average and up to 0.7 (37 faces of 16 crystals), and five elements' mean surface energies within 21% of measurement; compounds' are untested."}, "notes": ["The surface stress is rough: in our test on one face of a metal, it went from 0.8 to 1.9 N/m with the mesh and the thickness.", "The cut breaks 35.5 Al–Al (2.78 to 2.91 Å) and 6.7 Al–Si (2.72 Å) bonds per nm², for the two new faces together.", "The slab is bare and stoichiometric. A learned potential (PET-OMat) chose its cut and starting positions, from which r²SCAN relaxed it. A reconstruction may have been missed, and no other thickness was tried."], "values": {"surface_energy_J_per_m2": 0.88, "work_function_eV": 4.18, "tensile_surface_stress_averaged_over_directions_N_per_m": 1.3, "outer_atoms_move_out_from_slab_middle_A": {"Al": -0.24}}, "structure": {"cell": {"a": 7.553}, "sites": [["Al", "24g", 0, 0.1865, 0.3074], ["Si", "2a", 0, 0, 0]], "relaxed_in": "r²SCAN", "starting_structure": "a calculated one from the Open Quantum Materials Database", "slab": {"atoms": 65, "thickness_A": 11.9, "surface_cell": {"a": 7.55, "b": 12.52, "gamma": 107.5}}}, "ground_state": {"method": "r²SCAN", "program": "dft", "energy_above_hull_meV_per_atom": 128, "magnetic_order": "none"}, "run_times": {"this_property": ["The learned potential PET-OMat, first guess at the structure, which DFT may not use (13 atoms): 11 s on 4 vCPUs (AMD EPYC).", "The learned potential PET-OMat, screening and relaxations of candidate slabs, 4 runs: from 37 s (at most 112 atoms, 1 face) to 2.9 min (at most 112 atoms, 8 faces) on 16 vCPUs, summing to 6.6 min.", "r²SCAN relaxation in a fixed cell, 5 runs (cell with vacuum): from 13 s (39 atoms, 25 k-points, 4 steps) to 45 s (52 atoms, 20 k-points, 5 steps) on 16 vCPUs, summing to 2.1 min.", "r²SCAN single point, 9 runs: from 17 s (26 atoms, 81 k-points, cell with vacuum) to 84 s (13 atoms, 1,053 k-points) on 16 vCPUs, summing to 6.4 min.", "Together these used 4.0 vCPU-hours.", "These runs were for 5 cuts of its faces together."]}}